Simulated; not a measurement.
{"material": "amorphous Bi₄₄Ba₄₀Pb₁₆ oxide", "family": "optical oxide films and glasses", "design": {"base": "Bi", "second": "Ba", "second_percent": 40, "third": "Pb", "third_percent": 16, "fourth": null, "fourth_percent": 0}, "nominal_atomic_percent": {"Ba": 18.02, "Bi": 19.82, "O": 54.95, "Pb": 7.21}, "method": "The learned potential PET-MAD-S 1.6 cooled 6 melts of about 101 atoms (starting temperature 3900 to 4500 K) at 86 to 98 K/ps, with its pressure corrected to DFT's, to 45% of their starting temperature, and then to 300 K in a few ps. r²SCAN+rVV10 then relaxed each glass's atoms and volume at 0 K. Springs kept the hot anions from pairing. So fast a quench leaves more disorder than a real glass has, and the composition may really crystallise or unmix. VASP then calculated the cells in r²SCAN+rVV10 at one k-point, without spin. A cell counts as relaxed if no force is over 0.15 eV/Å. A learned potential proposes how the ions follow a strain or a field, and directions in which it slides are pinned. That can leave one cell's modulus a fifth too high. The moduli are Voigt's averages, an upper bound. Neighbours are counted within 1.32 times the cation's usual distance to its three nearest anions, and their means are over the cations. The mean bond length averages each kind of bond's median. The formation energy is from the elements' crystals and molecules, whose runs had their own cutoff and k-meshes, with no correction. The electrons' responses are plain r²SCAN's. ε∞ and the Born charges are from our DFT code, by perturbation theory on a 3×3×3 mesh, and the ions' part of κ from its r²SCAN+rVV10 forces at one k-point. For the charges and the ions' part, our DFT code first relaxed each cell's atoms and volume again, in r²SCAN+rVV10. ε∞, the other values and any relaxed structure shown are of the cells as VASP had relaxed them. The spectrum is VASP's, of independent electrons on a 2×2×2 mesh, with the empty bands raised by HSE06's shift. Tauc's line is fitted where α is 30,000 to 200,000 per cm, and no gap is given where it ends well below the cells' lowest transitions. The index is at 633 nm, from our DFT code's ε∞, with that spectrum's dispersion.", "check_against_measurements": {"summary": "Against measurements on dense films and bulk glasses of oxides and oxynitrides, this method's mean error, and its root-mean-square error in a change, were: density 1% low and 5% (45 cases); Young's modulus 18% low and 21% (29 cases); index 1% high and 3% (34 cases); dielectric constant κ 3% low and 37% (76 cases); Tauc gap 13% low and 23% (31 cases, and 1 with no value). Over amorphous materials of all sorts, they were 1% high and 2% for 50 bond lengths, and 1% high and 13% for 53 coordination numbers. No formation energy or thermal conductivity was compared. Those cases had ε∞, the Born charges and the forces from VASP, so the index and κ with our DFT code's haven't been compared with measurements.", "properties": {"density": {"bar": "met", "least_change_taken_as_resolved": "12%"}, "Young's modulus": {"bar": "missed, with an error in a change of 21% (23% among films), against a bar of 11% and 64% for predicting no change", "least_change_taken_as_resolved": "26%"}, "refractive index": {"bar": "missed, with an error in a change of 4.1% among films, against a bar of 3.5% and 19% for predicting no change", "least_change_taken_as_resolved": "7%"}, "dielectric constant κ": {"bar": "missed, with an error in a change of 37% (45% among films), against a bar of 15% and 90% for predicting no change", "least_change_taken_as_resolved": "57%"}, "Tauc gap": {"bar": "missed, with an error in a change of 23%, against a bar of 9% and 39% for predicting no change", "least_change_taken_as_resolved": "26%"}, "mean bond length": {"bar": "missed, with an error in a change of 2.7% among films, against a bar of 2% and 22% for predicting no change", "least_change_taken_as_resolved": "4%"}, "mean coordination number": {"bar": "missed, with an error in a change of 13% (15% among films), against a bar of 10% and 69% for predicting no change", "least_change_taken_as_resolved": "17%"}}}, "density_g_per_cm3": {"mean": 6.936, "standard_error": 0.038, "cells": 6}, "youngs_modulus_gpa": {"mean": 33.608, "standard_error": 0.735, "cells": 6}, "refractive_index": {"mean": 2.162, "standard_error": 0.011, "cells": 4}, "static_dielectric_constant": {"mean": 18.077, "standard_error": 0.663, "cells": 4}, "tauc_gap_ev": {"mean": 3.021, "standard_error": 0.03, "cells": 4}, "mean_coordination": {"mean": 4.765, "standard_error": 0.038, "cells": 6}, "mean_bond_length_angstrom": {"mean": 2.461, "standard_error": 0.006, "cells": 6}, "formation_energy_ev_per_atom": {"mean": -1.88, "standard_error": 0.005, "cells": 6}, "reuss_lower_bound_on_youngs_modulus_gpa": 30.871, "neighbours": {"Ba": {"O": {"number": 6.239, "median_distance_angstrom": 2.722}}, "Bi": {"O": {"number": 3.842, "median_distance_angstrom": 2.143}}, "O": {"Ba": {"number": 2.048, "median_distance_angstrom": 2.722}, "Bi": {"number": 1.389, "median_distance_angstrom": 2.143}, "Pb": {"number": 0.467, "median_distance_angstrom": 2.261}}, "Pb": {"O": {"number": 3.605, "median_distance_angstrom": 2.261}}}, "spectrum": {"note": "Near and below the gap it includes the defect states that so fast a quench leaves.", "photon_energy_ev": [2.0, 2.5, 3.0, 3.5, 4.0, 4.5, 5.0, 5.5, 6.0], "epsilon_2": [0.0, 0.0, 0.015, 0.53, 1.769, 3.075, 4.098, 4.69, 4.983]}, "notes_on_the_results": {"remarks": ["HSE06's highest filled and lowest empty levels at Γ, which may be a defect's, lie 3.31, 3.23, 3.08, 2.94 eV apart in the cells. It puts the six levels on each side of the gap 0.67 eV further apart, on average, than r²SCAN does.", "Tauc's line is fitted to the cells' mean r²SCAN spectrum of independent electrons, raised by that much, where α is 30,000 to 200,000 cm⁻¹. α first reaches 10,000 cm⁻¹ at 3.30 eV and 100,000 cm⁻¹ at 3.90 eV.", "The cells' own indices are 2.171, 2.178, 2.173, 2.128, and those cells' mean density is 6.912 g/cm³."]}, "run_times": ["r²SCAN response to a field in our DFT code, 8 runs (100 to 102 atoms): 50 to 63 s each on one H100.", "r²SCAN+rVV10 relaxation in our DFT code, 4 runs (100 to 102 atoms): 76 to 334 s each on 8 vCPUs (AMD EPYC, Intel Xeon).", "r²SCAN+rVV10 force constants in our DFT code, along moves proposed by the learned potential PET-MAD-S 1.6, 4 runs (100 to 102 atoms): 207 to 830 s each on 8 vCPUs (AMD EPYC, Intel Xeon)."]}